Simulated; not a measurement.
{"formula": "Ba4HfTi3O12", "space_group": "I4mm", "property": "Seebeck coefficient against doping and temperature", "of": {"carriers": "holes"}, "method": {"name": "Boltzmann equation at a constant relaxation time, on HSE06's bands with spin–orbit coupling, as our own script fitted them to its levels and r²SCAN's", "program": "The DFT code and BoltzTraP2 26.3.1"}, "notes": ["BoltzTraP2 interpolated the bands from 123 k-points that symmetry leaves distinct, and misses further points near the edges by about 1 meV.", "Each mass is that of one parabolic band with as many holes and the same conductivity or Seebeck coefficient.", "While one sign of carrier conducts, the coefficient depends on how the relaxation time changes with energy, and not on its length. The second set of values has scattering in proportion to the density of states, which in doped crystals missed measurements by more, nearly always falling short, and sometimes had the wrong sign.", "Doping only moves the Fermi level in the static crystal's bands, which is crude at 10²¹ per cm³. Phonon drag and polarons are left out, and whether the crystal can be so doped or so heated isn't calculated.", "The remaining notes are on the crystal's structure and ground state.", "The gap in r²SCAN is typically 20 to 30% too narrow, by our tests."], "caution": "Some of these results are doubtful; see the notes after them.", "structure": {"cell": {"a": 8.061, "c": 8.185}, "sites": [["Ba", "8c", 0.2493, 0.2493, 0], ["Hf", "2a", 0, 0, 0.2527], ["Ti", "2a", 0, 0, 0.7507], ["Ti", "4b", 0, 0.5, 0.2377], ["O", "2a", 0, 0, 0.0001], ["O", "2a", 0, 0, 0.5129], ["O", "4b", 0, 0.5, 0.0154], ["O", "8d", 0.2496, 0, 0.7557], ["O", "8d", 0.2574, 0, 0.2584]], "relaxed_in": "r²SCAN", "starting_structure": "an ordered model of a disordered alloy, made by putting other elements into a structure from the Materials Project or the Crystallography Open Database and relaxing it with the learned potential PET-OMat"}, "values": {"net_doping_per_cm3": [1e+18, 1e+19, 1e+20, 1e+21], "seebeck_coefficient_microvolt_per_K": {"300 K": [636, 438, 246, 81], "600 K": [730, 532, 336, 158], "900 K": [790, 591, 394, 207]}, "seebeck_coefficient_with_scattering_by_density_of_states_microvolt_per_K": {"300 K": [572, 376, 193, 52], "600 K": [670, 472, 276, 96], "900 K": [722, 524, 326, 138]}, "seebeck_coefficient_by_axis_microvolt_per_K": {"a": {"300 K": [636, 438, 246, 78], "600 K": [721, 523, 326, 144], "900 K": [773, 575, 378, 188]}, "c": {"300 K": [617, 422, 250, 358], "600 K": [959, 761, 564, 350], "900 K": [950, 752, 552, 338]}}, "conductivity_over_relaxation_time_1e18_per_ohm_m_s": {"300 K": [0.018, 0.17, 1.7, 15], "600 K": [0.015, 0.15, 1.5, 14], "900 K": [0.013, 0.13, 1.3, 12]}, "conductivity_over_relaxation_time_by_axis_1e18_per_ohm_m_s": {"a": {"300 K": [0.026, 0.26, 2.5, 22], "600 K": [0.022, 0.22, 2.1, 19], "900 K": [0.018, 0.18, 1.7, 16]}, "c": {"300 K": [0.0006, 0.0059, 0.052, 0.57], "600 K": [0.0016, 0.017, 0.17, 2.8], "900 K": [0.0036, 0.036, 0.37, 4.6]}}, "fermi_level_below_the_valence_band_top_eV": {"300 K": [-0.12, -0.06, 0.0, 0.11], "600 K": [-0.31, -0.19, -0.07, 0.08], "900 K": [-0.52, -0.34, -0.16, 0.04]}, "conductivity_mass_in_electron_masses": {"300 K": [1.6, 1.6, 1.6, 1.9], "600 K": [1.9, 1.9, 1.9, 2.1], "900 K": [2.2, 2.2, 2.2, 2.4]}, "seebeck_mass_in_electron_masses": {"300 K": [3.0, 3.0, 3.0, 2.8], "600 K": [3.1, 3.1, 3.1, 3.3], "900 K": [3.3, 3.3, 3.3, 3.4]}, "highest_power_factor_over_relaxation_time_1e10_W_per_m_K2_s": {"300 K": 13, "600 K": 34, "900 K": 52}, "doping_at_that_power_factor_per_cm3": {"300 K": 3e+20, "600 K": 1e+21, "900 K": 1e+21}, "seebeck_coefficient_at_that_power_factor_microvolt_per_K": {"300 K": 154, "600 K": 158, "900 K": 207}, "gap_of_these_bands_eV": 3.59}, "ground_state": {"method": "r²SCAN", "program": "dft", "energy_above_hull_meV_per_atom": 8, "magnetic_order": "none"}, "notes_on_the_results": {"notes": ["The bands are r²SCAN's, corrected by a fit to HSE06's own levels at 35 k-points. Near the edges the fit misses a point that is left out of it by about 2 meV, on average.", "The bands have a gap of 3.59 eV, against a gap of 2.50 eV in r²SCAN with spin–orbit coupling.", "Within 0.3 eV of their top, the valence bands have maxima at the zone-boundary point k = (0, 0, 1) (one valley), at the zone-boundary point k = (0, 0, 1) (one valley, shared by 2 bands, 0.17 eV lower), at Γ (one valley, shared by 2 bands, 0.22 eV lower), at Γ (one valley, 0.25 eV lower) and further off at other points. Here k is in the reciprocal axes of the conventional cell. Valleys with a barrier of under 15 meV between them count as one.", "The values without an axis are for grains of all orientations side by side. It can conduct under 5% as well along c as it does at best, so the coefficient there is of little use.", "The highest power factor is sought among the dopings of 10¹⁷ to 10²¹ per cm³ that give the coefficient the carriers' own sign, and leave the Fermi level within 0.5 eV of the gap. At 600 and 900 K it is still rising at one of those limits."], "on_the_method": {"known_error": "In our only tests with gaps over 1 eV in r²SCAN, on three oxides and TiCoSb, whose gaps reach 2.2 eV, it fell short of all 14 measured coefficients, typically by a third."}}, "run_times": {"this_property": ["r²SCAN+SOC single point with band energies, 5 runs (20 atoms, 32 k-points): from 19 s (bands at 5 k-points) to 81 s (bands at 86 k-points) on 16 vCPUs (AMD EPYC), summing to 3.2 min.", "Gaussian-process model of a hybrid's correction to the bands, 3 runs: 2 s each on 4 vCPUs (AMD EPYC), summing to 6 s.", "HSE06+SOC single point with band energies, 3 runs (20 atoms, 16 k-points, light settings): from 1.7 min to 2.7 min (both of those: bands at 9 k-points) on 32 vCPUs (AMD EPYC), summing to 7.0 min.", "BoltzTraP2, band interpolation and Boltzmann transport (20 atoms, 32 bands, 123 irreducible k-points): 12 s on 4 vCPUs (AMD EPYC).", "BoltzTraP2, band interpolation and search for valleys (20 atoms, 32 bands, 123 irreducible k-points): 4 s on 4 vCPUs (AMD EPYC).", "Together these used 4.6 vCPU-hours."]}}